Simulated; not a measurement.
{"formula": "La8Sn5S", "space_group": "I-4", "property": "Mössbauer parameters", "of": {"nucleus": "119Sn"}, "method": {"name": "r²SCAN", "program": "dft", "known_error": "In our tests its isomer shifts missed 27 measured ones by 0.12 mm/s on average, and its splittings were typically a quarter off, and too large for tin(II)."}, "notes": ["The parameters are for atoms at rest. Velocities are for the γ ray of 23.87 keV. The splitting has the sign of eQVzz, for the excited level's tabulated quadrupole moment Q of −132 mb (Stone, IAEA, INDC(NDS)-0833, 2021). A site's number counts its element's sites in the structure's order.", "The hyperfine field rests on the calculated magnetic order, leaves out its orbital and dipolar parts, and isn't given as a value. At Sb in Pd₂MnSb it was 15% too large (Phys. Rev. C 13, OSTI 7362589).", "The isomer shift is against CaSnO₃ or SnO₂, from the density at the nucleus by a straight line that is fitted to the measured shifts of 27 sites. How well it ranks similar crystals hasn't been tested.", "Spin–orbit coupling is left out, which can move the gradients at and beside Sn. In our tests it moved some heavy elements' by next to nothing, and Bi's in Bi₂Se₃ by over half.", "The gradients are those of the magnetic state, whose order, uneven filling of the orbitals or slight distortion can give a site a gradient or an asymmetry that the structure's symmetry forbids."], "caution": "The crystal's structure or ground state is in some doubt; see the notes after the results.", "values": {"sites": {"Sn1": {"isomer_shift_mm_per_s": 1.95, "quadrupole_splitting_mm_per_s": -0.57, "Vzz_1e21_V_per_m2": 6.88, "asymmetry": 0, "Vzz_axis": "along c", "contact_hyperfine_field_T": null}, "Sn2": {"isomer_shift_mm_per_s": 1.91, "quadrupole_splitting_mm_per_s": -0.38, "Vzz_1e21_V_per_m2": 4.49, "asymmetry": 0.36, "Vzz_axis": "at right angles to c", "contact_hyperfine_field_T": null}}, "mean_isomer_shift_mm_per_s": 1.92}, "structure": {"cell": {"a": 9.649, "c": 9.823}, "sites": [["La", "8g", 0.073, 0.3191, 0.94], ["La", "8g", 0.0689, 0.1952, 0.3003], ["Sn", "2a", 0, 0, 0], ["Sn", "8g", 0.1226, 0.2475, 0.623], ["S", "2c", 0, 0.5, 0.25]], "relaxed_in": "r²SCAN", "starting_structure": "a guess, made by putting other elements into a known structure and scaling its cell"}, "ground_state": {"method": "r²SCAN", "program": "dft", "energy_above_hull_meV_per_atom": 81, "magnetic_order": "ferromagnetic", "kind_of_order_is_decided_in_this_method": false}, "notes_on_the_results": {"notes": ["At Sn1 the calculation gives a contact hyperfine field of −2.7 T, counted as positive along the crystal's net spin moment.", "At Sn2 the calculation gives a contact hyperfine field of −3.8 T, counted as positive along the crystal's net spin moment.", "By Löwdin's projections, Sn1's valence shell holds 1.39 s and 3.12 p electrons, of which the p orbital along the axis of Vzz holds 1.03 electrons, and the two across it 1.05 each on average; Sn2's valence shell holds 1.38 s and 3.18 p electrons, of which the p orbital along the axis of Vzz holds 1.06 electrons, and the two across it 1.06 each on average. These counts move charge from anions to cations, so they compare only between sites with like neighbours, and to about 0.03 electron. In our tests an imbalance of under 0.2 electron followed the gradient poorly. In a few test crystals an s electron was worth about +3.6 mm/s of shift, and a p electron −0.4.", "The remaining notes are on the crystal's structure and ground state.", "The magnetic order is undecided, since the lowest states are too close to rank with confidence. DFT often gives a metal weak moments that the real one lacks, so this one's may not be real."]}, "run_times": {"this_property": ["r²SCAN single point with electric field gradients, 2 runs (14 atoms, spin-polarised): 75 s (192 k-points) and 2.4 min (500 k-points) on 16 vCPUs.", "r²SCAN single point (14 atoms, 192 k-points, spin-polarised): 1.7 min on 16 vCPUs (AMD EPYC).", "Together these used 85 vCPU-minutes."]}}